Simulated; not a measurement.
{"formula": "Cs2Pm2HfTe6", "space_group": "C2/m", "property": "refractive index and optical absorption", "method": {"name": "r²SCAN+rVV10 by independent particles, moved to HSE06's gap, without excitons, local fields, phonons or spin–orbit coupling", "program": "our DFT code", "known_error": "We have no test with 4f electrons held in the core, and in our tests on 54 other crystals with direct gaps over 1.2 eV, it missed the refractive index measured below the gap by 3% on average."}, "notes": ["If p, d or f levels of Te form a band edge, spin–orbit coupling mixes them, which can brighten a weak or forbidden transition, though not one that parity forbids, and can shrink the spread between polarisations. The 4f electrons of Pm are held in the core, so every transition from or to them is missing, and the real crystal can absorb light below these onsets.", "The onsets share the error of HSE06's gap. In our tests on six semiconductors with 4f electrons in the core, HSE06's gap was narrower than the measured one, mostly an edge of absorption, by 0.35 eV on average and by up to 0.6.", "Coordinates of k are in the reciprocal axes of the conventional cell.", "The remaining notes are on the crystal's structure and ground state.", "Pm is calculated as trivalent, with its 4f electrons held in the core, so their moment and levels are left out. Its PAW file is pslibrary's, regenerated with an added f projector that was set by agreement with VASP.", "Without spin–orbit coupling, a narrow gap in r²SCAN+rVV10 of a compound of Sb, Te, Hg or Tl can be too wide as well as too narrow.", "With spin–orbit coupling a gap in r²SCAN+rVV10 is usually too narrow, so it needn't be nearer the real one than the gap without.", "The ground state's values with spin–orbit coupling are our DFT code's without it, plus the changes that VASP finds in r²SCAN, since our DFT code can't add it with our PAW files that hold 4f electrons in the core."], "caution": "Some of these results are doubtful; see the notes after them.", "values": {"refractive_index_at_long_wavelengths": 2.61, "electronic_permittivity": 6.8, "refractive_index_at_589_nm": 3.27, "refractive_index_at_589_nm_by_polarisation": {"perpendicular to the ab plane": 2.71, "along a": 3.47, "along b": 3.57}, "birefringence_at_long_wavelengths": 0.283, "birefringence_at_589_nm": 0.858, "abbe_number": null, "onset_of_direct_absorption_at_1_per_μm_eV": 2.22, "onset_above_band_gap_eV": 0.72, "onset_of_direct_absorption_at_10_per_μm_eV": 2.34, "direct_absorption_at_589_nm_per_μm": 0, "efficiency_of_an_ideal_solar_cell_0.5_μm_thick_by_direct_absorption_percent": 11.5}, "structure": {"cell": {"a": 7.629, "b": 13.157, "c": 9.423, "beta": 106.76}, "sites": [["Cs", "4g", 0, 0.1743, 0], ["Pm", "4h", 0, 0.3322, 0.5], ["Hf", "2c", 0, 0, 0.5], ["Te", "4i", 0.2444, 0, 0.3108], ["Te", "8j", 0.2252, 0.1538, 0.6914]], "relaxed_in": "r²SCAN+rVV10", "starting_structure": "a calculated one from the Alexandria database"}, "ground_state": {"method": "r²SCAN+rVV10", "program": "our DFT code", "energy_above_hull_meV_per_atom": 28, "magnetic_order_without_4f_moments": "none"}, "notes_on_the_results": {"notes": ["Every transition is moved up by 0.42 eV, which makes the least direct gap 2.14 eV, as in HSE06. The band gap in HSE06 is 1.51 eV, and without phonons nothing is absorbed between the two.", "The transition across r²SCAN+rVV10's least direct gap, at the zone-boundary point k = (0, 1, 0), is forbidden or nearly so: its Kane energy 2|p|²/m is under 0.01 eV. The first transition at that point whose mean Kane energy is 1 eV or more lies 0.28 eV higher.", "Some polarisation reaches 1 per μm at 2.18 eV, and at 2.39 eV all of them do, a spread of 0.21 eV. The first polarisation lies along b and the last perpendicular to the ab plane, 90° apart.", "Up to 9 eV, the mean ε₂, smoothed by 0.1 eV, has peaks of 11 at 2.6 eV and 9.3 at 5.1 eV.", "The mean index rises by 0.7476 from 656 to 486 nm, for an Abbe number of 3.1, which doesn't count, since the crystal absorbs at or near those wavelengths.", "Sunlight (AM1.5G) offers 28.7 mA/cm² above the band gap of 1.51 eV, of which a film 500 nm thick on a mirror, with no reflection at its front, absorbs 10.5 by direct transitions. With only the radiative loss of a perfect absorber with that gap, a film's efficiency would be 11.5%. With so indirect a gap a real film also absorbs with a phonon's help, as silicon does, and could be far more efficient.", "Spin–orbit coupling, which is left out, narrows the least direct gap by an estimated 0.35 eV, and may move the onsets by as much. The absorption at 589 nm could then be much stronger. A solar cell's efficiency could be far from this one.", "The remaining notes are on the crystal's structure and ground state.", "The ground state's band edges weren't searched for again with spin–orbit coupling, so its gap with that may be too wide."]}, "run_times": {"this_property": ["Our DFT code, HSE06 single point with band energies (11 atoms, 36 k-points, bands at 3 k-points): 2.3 min on 32 vCPUs (Intel Xeon).", "Our DFT code, r²SCAN+rVV10 single point with independent-particle optics (11 atoms, 45 k-points, 172 bands, k·p interpolation between the k-points): 4.2 min on 4 vCPUs (Intel Xeon).", "Our DFT code, r²SCAN+rVV10 single point with independent-particle optics (11 atoms, 45 k-points, 1 k-point for the optics, 40 empty bands): 1.8 min on 4 vCPUs (Intel Xeon).", "Together these used 98 vCPU-minutes."]}}